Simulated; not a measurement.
{"formula": "PbS", "space_group": "Fm-3m", "property": "point defect", "of": {"defect": "interstitial Mo"}, "method": {"name": "r²SCAN+rVV10 supercell at one k-point, searched from several starting structures in PBEsol, corrected for its size, and set against HSE06's band edges, with the energies of the states that are stable or nearly so from a larger supercell of 128 atoms", "program": "VASP 6.6.1, with our DFT code for the band edges and the permittivity, and pydefect 0.10.1 for the correction", "known_error": "Twenty-nine levels of Ti to Cu, nearly all in tetrahedral semiconductors, were 0.2 eV from measured ones on average, but both in gaps of over 3.5 eV were 0.8 too high; formation energies were 0.5 eV off for Schottky and Frenkel pairs, nearly all in halides, and a like calculation of neutral oxygen vacancies was 0.8 eV off; those tests had no larger supercell and no 4d or 5d guest. This method failed a later check on impurities in Ge, which was that check's only host with a gap under 1 eV. It missed 7 of 21 measured levels, and we allowed at most a fifth. With each missed one put at a band edge, it was off by 24% of the gap on average, and a guess of mid-gap by 23%. That leaves out 9 more, which it hadn't settled or hadn't been run for."}, "notes": ["Charges from +6 to 0 were calculated, in a supercell of 54 atoms whose images lie 12.6 Å apart. There, at one mean-value k-point, away from Γ, VASP relaxed 22 defect structures with PBEsol, and then, with r²SCAN+rVV10, the best at each charge that the defect held. A relaxation stops, often at its first step in the second functional, once it is predicted to gain under 4 meV more in the first or 8 meV in the second, and that gain is counted. One that runs out of steps may have up to 50 meV left. The size correction (after Kumagai and Oba) uses a static permittivity of over 200.", "Where Mo has a partly filled d or f shell, its levels are less sure, since r²SCAN misplaces such a shell.", "The remaining notes are on the crystal's structure and ground state.", "The ground state's two gaps alone don't show whether spin–orbit coupling has inverted the bands.", "Without spin–orbit coupling, the gap in r²SCAN+rVV10 of a compound of Pb, Bi or Po can be far wider than the real one, as it is in PbTe and Bi₂Te₃.", "With spin–orbit coupling a gap in r²SCAN+rVV10 is usually too narrow, unless the bands are inverted, so it needn't be nearer the real one than the gap without."], "caution": "Some of these results are doubtful; see the notes after them.", "values": {"host_band_gap_eV": 0.81, "stable_charges": [4, 3, 2, 1], "further_charges_may_be_stable": true, "transition_levels": [{"charges": "+4/+3", "above_valence_band_eV": 0.47, "below_conduction_band_eV": 0.34}, {"charges": "+3/+2", "above_valence_band_eV": 0.63, "below_conduction_band_eV": 0.18}, {"charges": "+2/+1", "above_valence_band_eV": null, "below_conduction_band_eV": null}], "formation_energy_with_fermi_level_at_valence_band_top_eV": {"+6": 1.87, "+5": 1.61, "+4": 1.38, "+3": 1.85, "+2": 2.48, "+1": null}, "formation_energy_with_fermi_level_in_mid_gap_eV": 2.99, "growth_for_these_energies": {"favours_the_defect": "most", "chemical_potentials_from_elements_at_0_K_eV": {"Mo": -0.29}, "in_equilibrium_with": ["elemental Pb", "solid MoS₂ from the Materials Project"]}, "unpaired_electrons": {"+4": 2, "+3": 3, "+2": 4}, "capture_of_a_carrier": {"charge_before": 3, "captures": "hole", "zero_phonon_line_eV": 0.47, "relaxation_energy_eV": 0.34, "mean_phonon_energy_meV": 24, "huang_rhys_factor": 14.4, "classical_barrier_to_nonradiative_capture_eV": 0.01, "emission_peak_if_radiative_eV": null, "emission_width_at_300_K_eV": null}}, "structure": {"cell": {"a": 5.941}, "sites": [["Pb", "4a", 0, 0, 0], ["S", "4b", 0.5, 0.5, 0.5]], "relaxed_in": "r²SCAN+rVV10", "starting_structure": "a measured one from the Crystallography Open Database"}, "ground_state": {"method": "r²SCAN+rVV10", "program": "our DFT code", "energy_above_hull_meV_per_atom": 0, "magnetic_order": "none"}, "notes_on_the_results": {"notes": ["Aligned by the mean electrostatic potential, HSE06's valence-band top lies 0.16 eV below r²SCAN+rVV10's, and its conduction-band bottom 0.06 eV above r²SCAN+rVV10's, whose gap is 0.59 eV with the supercell's settings. These values leave out spin–orbit coupling, which narrows the ground state's gap by 0.48 eV. Unless it is said below, a deep level stays put while those edges move, so its depth changes by that edge's shift.", "With r²SCAN+rVV10, VASP also relaxed the states that are stable or nearly so in a larger supercell, of 128 atoms whose images lie 16.8 Å apart, and corrected them likewise. That changed their energies by +0.12 eV at +5, −0.05 eV at +4, +0.02 eV at +3, +0.08 eV at +2, +0.30 eV at +1 and +0.40 eV at 0. The results include those changes, while the structures, the relaxation that follows a capture and any other state's energy are the first cell's. Counting from the valence-band top, the first cell alone gave (+4/+3) at 0.40 eV; (+3/+2) at 0.57 eV; (+2/+1) not settled; (+1/0) not settled.", "The level (+2/+1) isn't given: a further electron may well be held like the one before it, but this method can't show how deeply. It isn't known whether the defect can turn negative.", "At a charge of +4, with two unpaired electrons and 87% of the atoms' spin on one Mo, it has 4 S at 2.34 to 2.38 Å. At a charge of +3, with three unpaired electrons and 85% of the atoms' spin on one Mo, it has 4 S at 2.39 to 2.47 Å and 2 Pb at 2.90 Å. At a charge of +2, with four unpaired electrons and 80% of the atoms' spin on one Mo, it has 4 S at 2.42 to 2.54 Å and 1 Pb at 2.85 Å.", "From its element at 0 K, whatever else that would form, it costs 0.29 eV less.", "At a charge of +3 the defect can capture a hole from the valence-band top, which frees 0.47 eV. The atoms then move, by 6.6 amu^½ Å in mass-weighted distance, and give 0.34 eV to phonons, so the emission peaks at 0.13 eV. Of that relaxation, 0.07 eV is the correction for the cell's size, mostly for the ions' polarisation beyond it. The motion and its forces are only those within the cell. By the forces that set off that motion, the phonons' mean energy is 24 meV, and so the Huang–Rhys factor is 14. That makes the band 0.21 eV wide at half its height in the cold, and 0.32 eV at 300 K. The two states' parabolas cross 0.01 eV up, which is the classical barrier to capture without light. Any error in HSE06's gap passes into these energies. Stiff modes rule the phonons' mean energy, so the Huang–Rhys factor is a lower bound. This isn't the light of a transition within Mo's own d or f shells, which wasn't calculated. By these energies so much of what the capture frees goes to phonons that it would hardly give light, so its peak and width are only for information. In our tests in GaN, this method's emission peaks were 0.15 to 0.9 eV too low.", "These further numbers aren't settled. By r²SCAN+rVV10's own states, at +6, +5, +4, +3, +2, +1 and 0, (+1/0) lies 0.28 eV inside the conduction band, and (+2/+1) lies 0.29 eV inside the conduction band. A carrier in a wide orbital is counted from its band edge there, and moves with it from r²SCAN to HSE06. The energy of so spread an electron depends on the cell. At its one k-point, the perfect crystal's lowest empty level lies 0.33 eV above the conduction-band bottom.", "Whether a charge more negative than +1 is stable isn't known, since that turns on an energy that this method can't give.", "These numbers aren't settled, and are only for information. With the Fermi level at the valence-band top, the formation energy came out at 3.28 eV or less at a charge of +1 and 4.08 eV or less at 0. A bound isn't a run's energy, but that of the next charge with a weakly bound carrier added.", "The size correction reaches 1.7 eV in the first supercell, so the energy at a charge of +6 is less sure. The charge +3 is stable by only 0.08 eV, which is within this method's error, so it may not be stable at all. Each charge's spin was chosen at a k-point that splits degenerate levels, and in PBEsol unless another came close there, so a higher one may be the true one. Only its likeliest places were calculated, so a lower one may have been missed. Only the nearest neighbours are listed, so longer bonds may be left out.", "This defect has no settled list of stable charges in HSE06 or DD-RSH-CAM, so the functionals aren't compared on those, or on whether it has donor or acceptor levels. Of the levels that can be compared, (+3/+2) differs most: r²SCAN+rVV10, HSE06 and DD-RSH-CAM put it 78%, 88% and 96% of the way up their gaps, and differ by 18% of the gap. Levels that aren't settled in r²SCAN+rVV10, HSE06 or DD-RSH-CAM are left out of this comparison, and the functionals may differ more on those. These results aren't independent: each hybrid starts from r²SCAN+rVV10's structures and spins and tries no other charge, and r²SCAN+rVV10 takes HSE06's band edges.", "Across a series of dopants between the atoms in this crystal, r²SCAN+rVV10 and HSE06 mostly agree on the trend of the levels that both give as values. Among 5 dopants, 10 pairs of those levels have the same charges and lie at least 5% of the gap apart in some functional, and both put 9 of these pairs in the same order. That leaves out any level that one of them doesn't settle, on which they may agree less. DD-RSH-CAM has too few of those levels to be compared."]}, "run_times": {"this_property": ["Our DFT code, r²SCAN single point, 2 runs (2 atoms): 3 s (6×6×6 k-mesh) and 3 s (9×9×9 k-mesh) on 4 vCPUs.", "Our DFT code, r²SCAN single point with band energies, 3 runs (2 atoms): from 2 s (432 k-points, bands at 12 k-points) to 4 s (7×7×7 k-mesh, bands at 4 k-points) on 4 vCPUs (AMD EPYC), summing to 10 s.", "Our DFT code, HSE06 single point with band energies (2 atoms, 7×7×7 k-mesh, bands at 1 k-point): 10 s on 16 vCPUs (AMD EPYC).", "Our DFT code, r²SCAN DFPT Γ-point phonons, permittivity and Born charges with their ground state (2 atoms, 9×9×9 k-mesh, further k-points of its own for the field's response): 24 s on 4 vCPUs (AMD EPYC).", "Our DFT code, r²SCAN DFPT Γ-point phonons with their ground state (2 atoms, 14×14×14 k-mesh): 8 s on 16 vCPUs (AMD EPYC).", "pydefect, finite-size charge corrections, 36 runs: 1 to 3 s each on 4 vCPUs, summing to 81 s.", "Its runs, timed or not, include those on the perfect crystal, and any on an element, but not those behind its hull of competing phases."]}}